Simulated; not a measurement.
{"material": "amorphous Ni₆₀B₄₀", "nominal_atomic_percent": {"B": 40.0, "Ni": 60.0}, "how_its_cells_were_made": "The learned potential PET-MAD-S 1.6 cooled 6 melts of about 100 atoms (starting temperature 2200 to 2300 K) at 60 to 64 K/ps, with its pressure corrected to DFT's, to 45% of their starting temperature, and then to 300 K in a few ps. VASP, in r²SCAN at one k-point, without spin, then relaxed each glass's atoms and volume at 0 K. So fast a quench leaves more disorder than a real glass has, and the composition may really crystallise or unmix.", "cell": "Number 1 of 6. One cell's values scatter about the glass's.", "atoms_in_the_cell": {"B": 40, "Ni": 60}, "structure": {"method": "A learned potential's quench, relaxed in r²SCAN by VASP.", "cubic_cell_side_angstrom": 9.529, "positions_angstrom": {"B": [[0.62, 8.52, 9.22], [3.07, 7.1, 1.13], [8.11, 1.83, 6.86], [4.28, 2.79, 7.35], [4.12, 6.37, 9.21], [0.48, 1.4, 7.3], [9.1, 4.61, 0.12], [6.82, 5.52, 7.5], [8.99, 4.22, 4.84], [2.56, 3.21, 4.57], [5.38, 8.02, 2.47], [7.35, 7.92, 5.13], [1.07, 0.89, 5.67], [0.67, 4.87, 1.71], [1.59, 2.39, 3.06], [5.46, 8.86, 7.44], [6.12, 4.97, 2.51], [2.68, 7.93, 6.61], [4.04, 0.65, 0.35], [5.73, 8.08, 5.89], [7.19, 2.2, 9.41], [0.79, 6.86, 4.52], [6.53, 2.73, 5.55], [5.26, 5.19, 4.16], [0.16, 4.89, 6.47], [6.58, 7.41, 1.26], [8.37, 7.34, 1.95], [1.42, 2.72, 8.12], [3.63, 3.64, 1.24], [4.75, 1.06, 7.27], [9.2, 7.88, 7.79], [7.77, 0.29, 4.17], [4.38, 5.39, 5.71], [1.18, 1.14, 1.74], [8.02, 1.74, 2.84], [4.48, 0.84, 4.0], [3.08, 5.35, 8.16], [1.66, 9.06, 2.93], [6.73, 1.43, 1.45], [3.54, 4.71, 4.37]], "Ni": [[8.66, 5.92, 8.03], [3.13, 3.33, 8.83], [1.75, 6.98, 2.69], [6.52, 0.63, 6.12], [7.14, 3.34, 1.81], [1.35, 1.02, 9.23], [6.04, 0.36, 9.06], [2.51, 8.98, 1.05], [4.05, 9.2, 5.78], [8.89, 8.08, 3.8], [7.11, 4.21, 9.01], [8.34, 2.21, 4.92], [3.05, 6.71, 4.94], [6.69, 6.74, 3.33], [7.59, 5.65, 1.25], [1.03, 6.75, 6.6], [2.69, 1.6, 6.94], [4.74, 3.57, 2.95], [2.6, 5.29, 0.66], [3.66, 9.2, 8.23], [8.97, 2.85, 8.44], [1.61, 8.63, 4.92], [6.19, 6.11, 5.73], [5.1, 4.85, 0.75], [8.48, 0.41, 8.22], [6.09, 6.65, 8.95], [1.23, 9.04, 7.36], [2.34, 4.18, 2.74], [0.81, 2.97, 6.04], [8.55, 6.21, 5.41], [0.2, 8.84, 1.58], [8.85, 9.44, 5.87], [2.98, 4.14, 6.4], [1.07, 3.18, 0.8], [7.8, 4.02, 6.54], [5.89, 8.91, 4.12], [6.2, 2.47, 7.6], [5.16, 2.42, 0.47], [4.98, 4.69, 7.64], [8.07, 8.01, 0.01], [3.06, 1.83, 1.72], [8.74, 1.47, 1.01], [9.14, 5.76, 3.1], [6.27, 1.78, 3.76], [4.25, 6.2, 2.64], [7.27, 7.81, 7.17], [4.71, 8.1, 0.64], [4.52, 2.41, 5.34], [5.06, 0.53, 2.05], [1.29, 4.98, 4.75], [7.07, 4.22, 4.15], [7.32, 9.18, 2.2], [1.17, 4.7, 8.19], [2.28, 7.22, 8.65], [0.25, 0.88, 3.56], [0.36, 6.49, 0.64], [3.58, 8.6, 3.32], [4.37, 7.01, 7.12], [2.56, 1.24, 4.33], [9.39, 3.35, 3.0]]}}, "density": {"method": "The volume that VASP's r²SCAN gave after the learned potential's quench.", "known_error": "Against 31 measured amorphous metals it was 3% high on average, and its root-mean-square error in a change was 9%.", "g_per_cm3": 7.59}, "resistivity": {"method": "Calculated by the Kubo–Greenwood formula, in r²SCAN without spin, by our plane-wave PAW DFT code, at 500 eV on a shifted 3×3×3 mesh. The formula's delta function is broadened to a half-width of 0.1 eV at 1/e of its height. The conductivity is averaged over the axes. The structure is VASP's relaxed one, with no thermal motion, so the temperature enters only by the Fermi function. Spin–orbit coupling, localisation beyond the cell, and a real sample's impurities, voids and surfaces are left out.", "known_error": "It narrowly missed our bar on 93 measured amorphous metals with under 40% of Mn, Fe and Co. It was about 10% low on average, and the root-mean-square error of the logarithm was 26% (32% among films), against 53% for one constant. By a split made afterwards, the 71 that are based on transition metals give 21% against 28%, with 83% of clearly different pairs in the right order, where our bar is 85%. All ten that measure over 300 µΩ cm came out at 0.4 to 0.7 of that. Only one of the 93 held nitrogen, and none was a boride or phosphide of an early transition metal.", "at_300_k_microohm_cm": 173.0, "at_other_broadenings_microohm_cm": {"0.05 eV": 180.0, "0.2 eV": 167.0, "0.4 eV": 165.0}, "notes_on_the_results": {"cautions": ["Among the checked alloys that were calculated at 100 to 200 µΩ cm, one constant did as well as this method (22%), so a small difference from another such alloy may not be real."]}}, "density_of_states": {"method": "Our sums over the same levels, in r²SCAN without spin, by our plane-wave PAW DFT code, each broadened by exp(−x²/s²) with s = 0.15 eV, and counting both spins.", "known_error": "It wasn't checked against measurements. A measured Sommerfeld coefficient is larger than the bare one, by the electrons' coupling to vibrations and spins.", "at_the_fermi_level_per_ev_and_atom": 0.4}, "run_times": ["r²SCAN ground state and Kubo–Greenwood sums in our DFT code (100 atoms): 108 s on 16 vCPUs (AMD EPYC)."]}